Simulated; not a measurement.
{"formula": "CaInSnBi", "space_group": "Pmmm", "property": "Bader charges", "method": {"name": "r²SCAN+rVV10, with Bader's analysis of the density", "program": "our DFT code", "known_error": "In our tests on over 100 crystals, our DFT code's and VASP's mean charges of an element differed by 0.01 e in the median, and by about 0.3 e at most, in perchlorates, where our DFT code's match a calculation with all the electrons."}, "notes": ["A Bader charge is not an oxidation state: in a salt it's usually smaller, and in an alloy it also counts how the atoms share the space.", "Our own script averages the atoms' charges, and gives any maximum of the density on a bond between two like atoms of a non-metal or metalloid to those atoms.", "Electrons between the atoms, as in an electride, count as an atom's unless the density has a maximum there.", "The values leave out spin–orbit coupling."], "values": {"mean_charges_e": {"Ca": 1.34, "In": -0.15, "Sn": -0.46, "Bi": -0.74}, "mean_basin_volumes_Å3": {"Ca": 14.8, "In": 28.0, "Sn": 31.8, "Bi": 35.5}}, "structure": {"cell": {"a": 4.679, "b": 4.699, "c": 5.01}, "sites": [["Ca", "1a", 0, 0, 0], ["In", "1g", 0, 0.5, 0.5], ["Sn", "1d", 0.5, 0, 0.5], ["Bi", "1f", 0.5, 0.5, 0]], "relaxed_in": "r²SCAN+rVV10", "starting_structure": "a calculated one from the Alexandria database"}, "ground_state": {"method": "r²SCAN+rVV10", "program": "our DFT code", "energy_above_hull_meV_per_atom": 67, "magnetic_order": "none"}, "run_times": {"this_property": ["Our DFT code, r²SCAN+rVV10 single point with Bader charges (4 atoms, 1,980 k-points): 12 s on 16 vCPUs (AMD EPYC)."]}}